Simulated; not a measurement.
{"formula": "ZrNi6Al", "space_group": "P4/mmm", "property": "electric field gradients and quadrupole couplings", "method": {"name": "r²SCAN", "program": "our DFT code", "known_error": "In our tests on 74 crystals, none a known magnet or with a U, 83 quadrupole couplings lay typically 10% from the measured ones, but small ones can be far off, and in four salts with nearly degenerate d orbitals Fe's Mössbauer splittings were mostly 1.6 to 3 times too large."}, "notes": ["The gradients are for atoms at rest. Vzz is the tensor's principal value of largest size. A coupling is the size of eQVzz/h, for the isotope's tabulated quadrupole moment Q (Stone, IAEA, INDC(NDS)-0833, 2021). A site's number counts its element's sites in the structure's order.", "The gradients are those of the magnetic state, whose order, uneven filling of the orbitals or slight distortion can give a site a gradient or an asymmetry that the structure's symmetry forbids. Where it makes a site's atoms differ, the largest is given. An NQR line leaves out the hyperfine field of that order, which would split it."], "caution": "Some of these results are doubtful; see the notes after them.", "structure": {"cell": {"a": 3.665, "c": 7.07}, "sites": [["Zr", "1a", 0, 0, 0], ["Ni", "1c", 0.5, 0.5, 0], ["Ni", "1d", 0.5, 0.5, 0.5], ["Ni", "4i", 0, 0.5, 0.2661], ["Al", "1b", 0, 0, 0.5]], "relaxed_in": "r²SCAN", "starting_structure": "a guess, made by putting other elements into another crystal's structure, and relaxing or resizing it with learned potentials"}, "values": {"sites": {"Zr": {"Vzz_1e21_V_per_m2": 1.05, "asymmetry": 0.0, "isotope": "91Zr", "quadrupole_coupling_size_MHz": 4.46, "highest_NQR_line_MHz": 1.34}, "Ni1": {"Vzz_1e21_V_per_m2": -4.33, "asymmetry": 0.0, "isotope": "61Ni", "quadrupole_coupling_size_MHz": 16.9, "highest_NQR_line_MHz": 8.47}, "Ni2": {"Vzz_1e21_V_per_m2": -1.24, "asymmetry": 0.0, "isotope": "61Ni", "quadrupole_coupling_size_MHz": 4.86, "highest_NQR_line_MHz": 2.43}, "Ni3": {"Vzz_1e21_V_per_m2": -2.7, "asymmetry": 0.13, "isotope": "61Ni", "quadrupole_coupling_size_MHz": 10.6, "highest_NQR_line_MHz": 5.31}, "Al": {"Vzz_1e21_V_per_m2": -0.26, "asymmetry": 0.0, "Vzz_axis": "along c", "isotope": "27Al", "quadrupole_coupling_size_MHz": 0.921, "highest_NQR_line_MHz": 0.276}}}, "ground_state": {"method": "r²SCAN", "program": "our DFT code", "energy_above_hull_meV_per_atom": 10, "magnetic_order": "ferromagnetic"}, "notes_on_the_results": {"notes": ["By Löwdin's projections, Al's p orbital along the axis of Vzz holds 0.89 electrons, and the two across it 0.85 each on average. These counts move charge from anions to cations, so they compare only between sites with like neighbours, and to about 0.03 electron. In our tests an imbalance of under 0.2 electron followed the gradient poorly.", "The gradient at Ni1, Ni2 and Ni3 is less sure than the known error says. In our repeats of gradients over 0.3 × 10²¹ V/m² that passed our other checks, our DFT code's and VASP's sizes differed by over a quarter at 17 of 48 sites of Ni and 12 of 44 of Ir, against 4% of all others.", "At Zr, Ni1, Ni2 and Ni3, a coarser mesh of k-points may change the gradient by up to a quarter, or by 0.04 × 10²¹ V/m² where it is small.", "The remaining notes are on the crystal's structure and ground state.", "DFT often gives a metal weak moments that the real one lacks, so this one's may not be real."]}, "run_times": {"this_property": ["Our DFT code, r²SCAN single point with electric field gradients, 2 runs (8 atoms, spin-polarised): 57 s (1,960 k-points) and 79 s (3,872 k-points) on 16 vCPUs (AMD EPYC).", "Our DFT code, r²SCAN single point (8 atoms, 968 k-points, spin-polarised): 1.7 min on 4 vCPUs (AMD EPYC).", "Together these used 43 vCPU-minutes."]}}